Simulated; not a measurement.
{"formula": "Ta10Ga6C", "space_group": "P-31m", "property": "surface energy and work function", "of": {"face": "(0 0 0 1)", "terminations": ["2 Ta, with Ta3Ga3 at 1.31 Å beneath it as cut", "Ta3Ga3, with Ta2C at 1.32 Å beneath it as cut"]}, "method": {"name": "r²SCAN on a slab", "program": "dft", "known_error": "In our r²SCAN tests, work functions were 0.2 eV too low on average and up to 0.7 (37 faces of 16 crystals), and five elements' mean surface energies within 21% of measurement; compounds' are untested."}, "notes": ["The surface stress is rough: in our test on one face of a metal, it went from 0.8 to 1.9 N/m with the mesh and the thickness.", "The cut breaks 27.4 Ta–Ta (2.63 to 3.28 Å), 23.5 Ta–Ga (2.68 to 2.90 Å) and 5.9 Ga–Ga (3.00 Å) bonds per nm², for the two new faces together.", "The slab's two sides differ, so its energy and stress are their means, and any pair of numbers is in the order of the terminations.", "The slab is bare and stoichiometric. A learned potential (PET-OMat) chose its cut and starting positions, from which r²SCAN relaxed it, with its middle held. A reconstruction may have been missed, and no other thickness was tried.", "The values leave out spin–orbit coupling."], "values": {"mean_surface_energy_J_per_m2": 2.46, "work_function_eV": [3.33, 4.49], "mean_tensile_surface_stress_averaged_over_directions_N_per_m": 3.1, "outer_atoms_move_out_from_slab_middle_A": [{"Ta": -0.06}, {"Ta": -0.24, "Ga": 0.19}]}, "structure": {"cell": {"a": 7.682, "c": 5.259}, "sites": [["Ta", "2c", "1/3", "2/3", 0], ["Ta", "2d", "1/3", "2/3", 0.5], ["Ta", "6k", 0.2366, 0, 0.2494], ["Ga", "6k", 0.4013, 0, 0.7465], ["C", "1a", 0, 0, 0]], "relaxed_in": "r²SCAN", "starting_structure": "a guess, made by putting other elements into another crystal's structure, and relaxing or resizing it with learned potentials", "slab": {"atoms": 34, "thickness_A": 10.5, "surface_cell": {"a": 7.68, "b": 7.68, "gamma": 120.0}}}, "ground_state": {"method": "r²SCAN", "program": "dft", "energy_above_hull_meV_per_atom": 0, "magnetic_order": "none"}, "notes_on_the_results": {"notes": ["Another cut of this face gives 2.4 J/m²."]}, "run_times": {"this_property": ["The learned potential PET-OMat, first guess at the structure, which DFT may not use (17 atoms): 10 s on 4 vCPUs (Intel Xeon).", "The learned potential PET-OMat, screening and relaxations of candidate slabs, 3 runs (at most 112 atoms): from 63 s (1 face) to 2.9 min (13 faces) on 16 vCPUs, summing to 5.8 min.", "r²SCAN relaxation in a fixed cell, 5 runs (cell with vacuum): from 23 s (34 atoms, 25 k-points, 7 steps) to 4.6 min (102 atoms, 12 k-points, 8 steps) on 16 vCPUs (AMD EPYC), summing to 7.5 min.", "r²SCAN single point, 9 runs: from 19 s (17 atoms, 832 k-points) to 3.2 min (102 atoms, 24 k-points, cell with vacuum) on 16 vCPUs (AMD EPYC), summing to 12 min.", "Together these used 6.7 vCPU-hours.", "These runs were for 5 cuts of its faces together."]}}